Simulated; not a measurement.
{"formula": "GeS2", "space_group": "Fdd2", "property": "point defect", "of": {"defect": "interstitial H"}, "method": {"name": "HSE06 supercell at one k-point, with the atoms held where r²SCAN+rVV10 left them after a search in PBEsol, and corrected for its size", "program": "VASP 6.6.1, with our DFT code for the band gap and the permittivities, and pydefect 0.10.1 for the correction"}, "notes": ["Charges from +1 to −1 were calculated, in a supercell of 54 atoms whose images lie 11.8 Å apart. There, at one mean-value k-point, away from Γ, VASP relaxed twelve defect structures with PBEsol, and then, with r²SCAN+rVV10, the best at each charge that the defect held. A relaxation stops, often at its first step in the second functional, once it is predicted to gain under 4 meV more in the first or 8 meV in the second, and that gain is counted. One that runs out of steps may have up to 50 meV left. The size correction (after Kumagai and Oba) uses a static permittivity of 5.3 to 8.5 by axis.", "Only its likeliest places were calculated, so a lower one may have been missed. Only the nearest neighbours are listed, so longer bonds may be left out.", "The remaining notes are on the crystal's structure and ground state.", "The gap in r²SCAN+rVV10 is typically 20 to 30% too narrow, by our tests."], "caution": "Some of these results are doubtful; see the notes after them.", "values": {"host_band_gap_eV": 3.53, "stable_charges": [1, -1], "transition_levels": [{"charges": "+1/-1", "above_valence_band_eV": 2.26, "below_conduction_band_eV": 1.26}]}, "structure": {"cell": {"a": 11.762, "b": 22.524, "c": 6.885}, "sites": [["Ge", "8a", 0, 0, 0], ["Ge", "16b", 0.1243, 0.1124, 0.2664], ["S", "16b", 0.0497, 0.4258, 0.3032], ["S", "16b", 0.0595, 0.3716, 0.8175], ["S", "16b", 0.0908, 0.2712, 0.4115]], "relaxed_in": "r²SCAN+rVV10", "starting_structure": "a calculated one from the Materials Project"}, "ground_state": {"method": "r²SCAN+rVV10", "program": "our DFT code", "energy_above_hull_meV_per_atom": 6, "magnetic_order": "none"}, "notes_on_the_results": {"notes": ["VASP then ran HSE06 on three of the defect's structures and on the perfect cell, with the atoms held. Those are the states that were stable in r²SCAN or might become so, and the hybrid hasn't tested any other charge. The valence-band top is the perfect cell's highest level, moved by r²SCAN's step from its k-point to the true top, and the gap of 3.5 eV is HSE06's by our DFT code.", "As the Fermi level rises through the gap, the defect's charge goes from +1 to −1. (+1/−1) lies 2.26 eV above the valence-band top and 1.26 eV below the conduction-band bottom. It takes more than one electron at once (negative U), and there the charge 0 lies 0.34 eV higher.", "Counting from the valence-band top, the study from r²SCAN+rVV10's energies, in the same gap, has (+1/−1) at 2.17 eV.", "At a charge of +1, it has 1 S at 1.35 Å. At a charge of −1, it has 1 S at 1.35 Å, and one S atom has moved 1.3 Å towards it.", "At a charge of −1 at least one starting structure didn't settle, or rearranged the whole cell, and is left out.", "HSE06 often makes so wide a gap too narrow, by a few tenths of an eV or, in the widest, by over 2 eV, so levels may lie further from one edge or both than is given, and one just inside the true gap may be missed.", "The remaining notes are on the crystal's structure and ground state.", "The crystal's relaxation began in space group Pc with 36 atoms in the primitive cell, and ended within 0.03 Å of the higher symmetry of space group Fdd2.", "The crystal lies 6 meV per atom above another structure of this formula, a measured one (COD 1528803) in space group I-42d."], "on_the_method": {"known_error": "This sort of defect wasn't checked systematically, but donors' levels deeper than 0.1 eV were 0.3 eV from measured ones on average, and anion vacancies' 0.5 eV."}}, "run_times": {"this_property": ["Our DFT code, r²SCAN single point, 2 runs (18 atoms): 14 s (20 k-points) and 30 s (96 k-points) on 4 vCPUs (AMD EPYC).", "Our DFT code, r²SCAN single point with band energies, 2 runs (18 atoms, 20 k-points): 13 s (bands at 37 k-points) and 17 s (bands at 55 k-points) on 16 vCPUs (AMD EPYC).", "Our DFT code, r²SCAN single point with band energies (18 atoms, 20 k-points, bands at 20 k-points): 24 s on 4 vCPUs (AMD EPYC).", "Our DFT code, HSE06 single point with band energies (18 atoms, 20 k-points, bands at 6 k-points): 32 min on 16 vCPUs (AMD EPYC).", "Our DFT code, r²SCAN single point with band energies (18 atoms, 63 k-points, bands at 4 k-points): 20 s on 4 vCPUs (AMD EPYC).", "Our DFT code, r²SCAN DFPT Γ-point phonons, permittivity and Born charges with their ground state (18 atoms, 32 k-points, further k-points of its own for the field's response): 71 s on 16 vCPUs (AMD EPYC).", "pydefect, finite-size charge corrections, 14 runs: 2 s each on 4 vCPUs, summing to 28 s.", "Its runs, timed or not, include those on the perfect crystal, and the semilocal search for the defect's structures."]}}